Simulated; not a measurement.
{"formula": "Sr2Al2O5", "space_group": "Ima2", "property": "Seebeck coefficient against doping and temperature", "of": {"carriers": "holes"}, "method": {"name": "Boltzmann equation at a constant relaxation time, on HSE06's bands with spin–orbit coupling, as our own script fitted them to its levels and r²SCAN's", "program": "The DFT code and BoltzTraP2 26.3.1", "known_error": "In our only tests with gaps over 1 eV in r²SCAN, on three oxides and TiCoSb, whose gaps reach 2.2 eV, it fell short of all 14 measured coefficients, typically by a third."}, "notes": ["BoltzTraP2 interpolated the bands from 139 k-points that symmetry leaves distinct, and misses further points near the edges by about 1 meV.", "Each mass is that of one parabolic band with as many holes and the same conductivity or Seebeck coefficient.", "While one sign of carrier conducts, the coefficient depends on how the relaxation time changes with energy, and not on its length. The second set of values has scattering in proportion to the density of states, which in doped crystals missed measurements by more, nearly always falling short, and sometimes had the wrong sign.", "The highest power factor is sought among the dopings of 10¹⁷ to 10²¹ per cm³ that give the coefficient the carriers' own sign, and leave the Fermi level within 0.5 eV of the gap.", "Doping only moves the Fermi level in the static crystal's bands, which is crude at 10²¹ per cm³. Phonon drag and polarons are left out, and whether the crystal can be so doped or so heated isn't calculated.", "The remaining notes are on the crystal's structure and ground state.", "The gap in r²SCAN is typically 20 to 30% too narrow, by our tests."], "caution": "Some of these results are doubtful; see the notes after them.", "values": {"net_doping_per_cm3": [1e+18, 1e+19, 1e+20, 1e+21], "seebeck_coefficient_microvolt_per_K": {"300 K": [596, 398, 200, 43], "600 K": [660, 462, 264, 88], "900 K": [704, 506, 308, 126]}, "seebeck_coefficient_with_scattering_by_density_of_states_microvolt_per_K": {"300 K": [586, 388, 191, 26], "600 K": [642, 443, 245, 54], "900 K": [673, 474, 276, 80]}, "seebeck_coefficient_by_axis_microvolt_per_K": {"a": {"300 K": [638, 441, 253, 117], "600 K": [1012, 870, 693, 565], "900 K": [1231, 1039, 835, 580]}, "b": {"300 K": [592, 393, 196, 33], "600 K": [649, 451, 253, 68], "900 K": [685, 487, 289, 100]}, "c": {"300 K": [599, 400, 203, 48], "600 K": [666, 468, 270, 97], "900 K": [712, 514, 317, 136]}}, "conductivity_over_relaxation_time_1e18_per_ohm_m_s": {"300 K": [0.019, 0.19, 1.9, 16], "600 K": [0.018, 0.18, 1.8, 16], "900 K": [0.016, 0.16, 1.6, 14]}, "conductivity_over_relaxation_time_by_axis_1e18_per_ohm_m_s": {"a": {"300 K": [8.3e-07, 8.3e-06, 8.7e-05, 0.0018], "600 K": [2.2e-06, 2.4e-05, 0.00027, 0.0089], "900 K": [2.7e-05, 0.00028, 0.003, 0.068]}, "b": {"300 K": [0.022, 0.21, 2.1, 16], "600 K": [0.019, 0.19, 1.8, 14], "900 K": [0.016, 0.16, 1.6, 12]}, "c": {"300 K": [0.036, 0.36, 3.6, 33], "600 K": [0.035, 0.35, 3.5, 32], "900 K": [0.033, 0.33, 3.3, 31]}}, "fermi_level_below_the_valence_band_top_eV": {"300 K": [-0.13, -0.07, 0.0, 0.16], "600 K": [-0.29, -0.17, -0.05, 0.15], "900 K": [-0.48, -0.3, -0.11, 0.13]}, "conductivity_mass_in_electron_masses": {"300 K": [1.5, 1.5, 1.5, 1.7], "600 K": [1.6, 1.6, 1.6, 1.8], "900 K": [1.7, 1.7, 1.7, 2.0]}, "seebeck_mass_in_electron_masses": {"300 K": [2.2, 2.2, 2.1, 1.4], "600 K": [1.8, 1.8, 1.8, 1.5], "900 K": [1.7, 1.7, 1.7, 1.6]}, "highest_power_factor_over_relaxation_time_1e10_W_per_m_K2_s": {"300 K": 7.9, "600 K": 15, "900 K": 24}, "doping_at_that_power_factor_per_cm3": {"300 K": 1e+20, "600 K": 3e+20, "900 K": 6e+20}, "seebeck_coefficient_at_that_power_factor_microvolt_per_K": {"300 K": 168, "600 K": 169, "900 K": 161}, "gap_of_these_bands_eV": 4.57}, "structure": {"cell": {"a": 14.867, "b": 5.547, "c": 5.423}, "sites": [["Sr", "8c", 0.1116, 0.0122, 0], ["Al", "4a", 0, 0, 0.4963], ["Al", "4b", 0.25, 0.572, 0.0237], ["O", "4b", 0.25, 0.6739, 0.33], ["O", "8c", 0.0072, 0.7478, 0.2474], ["O", "8c", 0.1414, 0.0489, 0.4858]], "relaxed_in": "r²SCAN", "starting_structure": "a calculated one from the Alexandria database"}, "ground_state": {"method": "r²SCAN", "program": "dft", "energy_above_hull_meV_per_atom": 52, "magnetic_order": "none"}, "notes_on_the_results": {"notes": ["The bands are r²SCAN's, corrected by a fit to HSE06's own levels at 38 k-points. Near the edges the fit misses a point that is left out of it by about 1 meV, on average.", "The bands have a gap of 4.57 eV, against a gap of 3.57 eV in r²SCAN with spin–orbit coupling.", "Within 0.3 eV of their top, the valence bands have maxima at Γ (one valley).", "The values without an axis are for grains of all orientations side by side. It can conduct under 5% as well along a as it does at best, so the coefficient there is of little use."]}, "run_times": {"this_property": ["r²SCAN+SOC single point with band energies, 5 runs (18 atoms, 36 k-points): from 12 s (bands at 17 k-points) to 49 s (bands at 102 k-points) on 16 vCPUs (AMD EPYC), summing to 1.8 min.", "Gaussian-process model of a hybrid's correction to the bands, 3 runs: 1 to 2 s each on 4 vCPUs (AMD EPYC), summing to 5 s.", "HSE06+SOC single point with band energies, 2 runs (18 atoms, 3×3×3 k-mesh, light settings): 2.1 min (bands at 12 k-points) and 3.0 min (bands at 18 k-points) on 16 vCPUs (AMD EPYC).", "BoltzTraP2, band interpolation and Boltzmann transport (18 atoms, 18 bands, 139 irreducible k-points): 8 s on 4 vCPUs (AMD EPYC).", "BoltzTraP2, band interpolation and search for valleys (18 atoms, 18 bands, 139 irreducible k-points): 3 s on 4 vCPUs (AMD EPYC).", "Together these used 1.9 vCPU-hours."]}}